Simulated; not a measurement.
{"material": "amorphous Hf₄₅Ta₂₆Zr₁₆La₁₃ oxide", "family": "amorphous high-κ oxides", "design": {"base": "Hf", "second": "Ta", "second_percent": 26, "third": "Zr", "third_percent": 16, "fourth": "La", "fourth_percent": 13, "nitrogen": 0}, "nominal_atomic_percent": {"Hf": 14.68, "La": 4.24, "O": 67.37, "Ta": 8.48, "Zr": 5.22}, "method": "The learned potential PET-MAD-S 1.6 cooled 6 melts of about 100 atoms (starting temperature 4300 to 4500 K) at 95 to 99 K/ps, with its pressure corrected to DFT's, to 45% of their starting temperature, and then to 300 K in a few ps. r²SCAN+rVV10 then relaxed each glass's atoms and volume at 0 K. Springs kept the hot anions from pairing. So fast a quench leaves more disorder than a real glass has, and the composition may really crystallise or unmix. VASP then calculated the cells in r²SCAN+rVV10 at one k-point, without spin. A cell counts as relaxed if no force is over 0.15 eV/Å. A learned potential proposes how the ions follow a strain or a field, and directions in which it slides are pinned. That can leave one cell's modulus a fifth too high. The moduli are Voigt's averages, an upper bound. Neighbours are counted within 1.32 times the cation's usual distance to its three nearest anions, and their means are over the cations. The mean bond length averages each kind of bond's median. The formation energy is from the elements' crystals and molecules, whose runs had their own cutoff and k-meshes, with no correction. The electrons' responses are plain r²SCAN's. The spectrum is of independent electrons on a finer mesh, with the empty bands raised by HSE06's shift. Tauc's line is fitted where α is 30,000 to 200,000 per cm, and no gap is given where it ends well below the cells' lowest transitions. The index is at 633 nm, from ε∞ in a finite field, with that spectrum's dispersion.", "check_against_measurements": {"summary": "Against measurements on dense films and bulk glasses of oxides and oxynitrides, this method's mean error, and its root-mean-square error in a change, were: density 1% low and 5% (45 cases); Young's modulus 18% low and 21% (29 cases); index 1% high and 3% (34 cases); dielectric constant κ 3% low and 37% (76 cases); Tauc gap 13% low and 23% (31 cases, and 1 with no value). Over amorphous materials of all sorts, they were 1% high and 2% for 50 bond lengths, and 1% high and 13% for 53 coordination numbers. No formation energy or thermal conductivity was compared.", "properties": {"density": {"bar": "met", "least_change_taken_as_resolved": "12%"}, "Young's modulus": {"bar": "missed, with an error in a change of 21% (23% among films), against a bar of 11% and 64% for predicting no change", "least_change_taken_as_resolved": "26%"}, "refractive index": {"bar": "missed, with an error in a change of 4.1% among films, against a bar of 3.5% and 19% for predicting no change", "least_change_taken_as_resolved": "7%"}, "dielectric constant κ": {"bar": "missed, with an error in a change of 37% (45% among films), against a bar of 15% and 90% for predicting no change", "least_change_taken_as_resolved": "57%"}, "Tauc gap": {"bar": "missed, with an error in a change of 23%, against a bar of 9% and 39% for predicting no change", "least_change_taken_as_resolved": "26%"}, "mean bond length": {"bar": "missed, with an error in a change of 2.7% among films, against a bar of 2% and 22% for predicting no change", "least_change_taken_as_resolved": "4%"}, "mean coordination number": {"bar": "missed, with an error in a change of 13% (15% among films), against a bar of 10% and 69% for predicting no change", "least_change_taken_as_resolved": "17%"}}}, "density_g_per_cm3": {"mean": 8.056, "standard_error": 0.065, "cells": 6}, "youngs_modulus_gpa": {"mean": 123.715, "standard_error": 4.012, "cells": 6}, "refractive_index": {"mean": 2.12, "standard_error": 0.008, "cells": 4}, "static_dielectric_constant": {"mean": 20.272, "standard_error": 0.308, "cells": 4}, "tauc_gap_ev": {"mean": 4.922, "standard_error": 0.067, "cells": 4}, "mean_coordination": {"mean": 6.379, "standard_error": 0.061, "cells": 6}, "mean_bond_length_angstrom": {"mean": 2.144, "standard_error": 0.008, "cells": 6}, "formation_energy_ev_per_atom": {"mean": -3.542, "standard_error": 0.009, "cells": 6}, "reuss_lower_bound_on_youngs_modulus_gpa": 110.112, "neighbours": {"Hf": {"O": {"number": 6.33, "median_distance_angstrom": 2.101}}, "La": {"O": {"number": 7.76, "median_distance_angstrom": 2.535}}, "O": {"Hf": {"number": 1.382, "median_distance_angstrom": 2.101}, "La": {"number": 0.481, "median_distance_angstrom": 2.535}, "Ta": {"number": 0.747, "median_distance_angstrom": 1.983}, "Zr": {"number": 0.476, "median_distance_angstrom": 2.125}}, "Ta": {"O": {"number": 5.902, "median_distance_angstrom": 1.983}}, "Zr": {"O": {"number": 6.194, "median_distance_angstrom": 2.125}}}, "spectrum": {"note": "Near and below the gap it includes the defect states that so fast a quench leaves.", "photon_energy_ev": [3.9, 4.4, 4.9, 5.4, 5.9, 6.4, 6.9, 7.4, 7.9], "epsilon_2": [0.0, 0.0, 0.035, 0.368, 1.321, 2.715, 4.17, 4.991, 5.328]}, "notes_on_the_results": {"remarks": ["HSE06's highest filled and lowest empty levels at Γ, which may be a defect's, lie 4.84, 5.11, 4.87, 4.69 eV apart in the cells. It puts the six levels on each side of the gap 1.08 eV further apart, on average, than r²SCAN does.", "Tauc's line is fitted to the cells' mean r²SCAN spectrum of independent electrons, raised by that much, where α is 30,000 to 200,000 cm⁻¹. α first reaches 10,000 cm⁻¹ at 5.10 eV and 100,000 cm⁻¹ at 5.75 eV.", "The cells' own indices are 2.125, 2.098, 2.120, 2.136, and those cells' mean density is 8.111 g/cm³."]}, "run_times": ["melt and quench on the learned potential PET-MAD-S 1.6 (with VASP's single points, to correct its pressure), 6 runs (98 to 101 atoms): 5,444 to 9,568 s each on 4 vCPUs (AMD EPYC, Intel Xeon).", "r²SCAN+rVV10 relaxation in VASP, 6 runs (98 to 101 atoms): 334 to 1,032 s each on 16 vCPUs (AMD EPYC, Intel Xeon).", "r²SCAN response to a field in VASP, 4 runs (98 to 101 atoms): 1,382 to 3,713 s each on 16 vCPUs (AMD EPYC, Intel Xeon).", "r²SCAN+rVV10 force constants in VASP, 4 runs (98 to 101 atoms): 537 to 1,806 s each on 16 vCPUs (AMD EPYC).", "r²SCAN+rVV10 elastic constants in VASP, 6 runs (98 to 101 atoms): 1,475 to 2,537 s each on 16 vCPUs (AMD EPYC, Intel Xeon).", "HSE06 levels in VASP, 4 runs (98 to 101 atoms): 451 to 517 s each on 16 vCPUs (AMD EPYC).", "r²SCAN optical spectrum in VASP, 4 runs (98 to 101 atoms): 1,005 to 1,552 s each on 16 vCPUs (AMD EPYC, Intel Xeon)."]}